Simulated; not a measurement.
{"material": "amorphous Ti₀.₆Ga₀.₄O₁.₃₁N₀.₃₃ on GaN", "family": "amorphous insulators on GaN and silicon carbide", "design": {"channel": "GaN", "host": "Ti", "guest": "Ga", "share": 0.4, "nitrogen": 0.2}, "what": "one periodic stack of amorphous Ti₀.₆Ga₀.₄O₁.₃₁N₀.₃₃ and GaN(0001), with two interfaces", "formula": "Ga138Ti27H18N136O66", "method": "Quenched from the melt with the learned potential PET-MAD, and partly relaxed in r²SCAN with the channel's inner planes held. The barriers use this stack's line-up, HSE06 edges for the channel, and dielectric-dependent PBE0 edges for the vibrating glass. The channel is two mirrored halves, whose backs are capped with hydrogen and face each other across a gap.", "check_against_measurements": {"summary": "Barriers for holes were compared with 18 photoemission values from three groups, mostly of simple oxides on GaN. A change of insulator within one group's values was 0.63 eV off, against 1.03 eV for predicting no change, but among the metal oxides alone it was hardly better than predicting no change. Barriers for electrons failed the same check (1.6 eV off, no better than no change), and oxynitrides, the interface's own dipole and the other properties are unchecked.", "properties": {"barrier for holes": {"bar": "missed, with an error in a change of 0.63 eV, where 0.5 was allowed and predicting no change gives 1.03", "least_change_taken_as_resolved": "0.65 eV"}}, "failed": {"barrier for electrons": "an error in a change of 1.63 eV, against a bar of 0.50 and 1.60 for predicting no change"}}, "known_limit": "Against 12 measured cases on GaN and SiC, ten of this method's conduction edges were within about 0.8 eV, as often high as low. MgO's was about 3 eV too low, and that of an oxide of Al and Ti 1.5 eV too high. So a change in the barrier for electrons between insulators was no better than predicting none.", "caveats": ["By our own rule, a cell is partly crystallised if its cations' strongest Bragg peak is over half a perfect crystal's. Glassy ones have 0.15 to 0.4 of it, and some lie between.", "The hybrid's gaps of these glasses can miss those of real films by about 2 eV either way. Silica's is 9.9 eV against a measured 8.9 (Afanas'ev and Stesmans, 2000), and MgO's barriers on GaN are 2.3 eV for holes and 0.1 for electrons, against a measured 1.2 and 2.8 (Supardan and colleagues, 2019)."], "against_photoemission": "This very pair wasn't compared. In the check's TiO₂ on GaN, the insulator's conduction edge over the channel's valence edge is 0.53 eV above one group's measured value, and the barrier for holes is 0.34 eV above one group's measured value. Nitrogen moves the valence edge, and this design may miss by another amount.", "quench_ps": 14.4, "partly_crystallised": false, "strongest_bragg_peak_of_the_cations": 0.303, "barriers_ev": {"electrons": 0.786, "holes": 0.105}, "r2scan_gap_at_one_k_point_ev": 1.927, "largest_force_left_ev_angstrom": 0.064, "structure_from_learned_potential": {"lattice_angstrom": [[9.567, 5.524, 0.0], [-9.567, 5.524, 0.0], [0.0, 0.0, 45.922]], "sites_fractional": [["Ga", 0.0024, 0.5016, 0.6119], ["Ga", 0.1659, 0.8302, 0.6089], ["Ga", 0.9975, 0.9939, 0.6125], ["Ga", 0.1665, 0.3322, 0.61], ["Ga", 0.3346, 0.6646, 0.6075], ["Ga", 0.3332, 0.1658, 0.6096], ["Ga", 0.4988, 0.4957, 0.6112], ["Ga", 0.6688, 0.8338, 0.6129], ["Ga", 0.5038, 0.9977, 0.6101], ["Ga", 0.6638, 0.3296, 0.6104], ["Ga", 0.8296, 0.6585, 0.6095], ["Ga", 0.8373, 0.1674, 0.6114], ["N", 0.1667, 0.6653, 0.5959], ["N", 0.3358, 0.9975, 0.5969], ["N", 0.1614, 0.1616, 0.5973], ["N", 0.3338, 0.4954, 0.596], ["N", 0.5043, 0.8324, 0.5969], ["N", 0.4997, 0.3314, 0.5958], ["N", 0.6644, 0.6661, 0.5978], ["N", 0.8348, 0.9987, 0.5979], ["N", 0.6702, 0.1658, 0.5972], ["N", 0.8334, 0.4941, 0.597], ["N", 0.9964, 0.8294, 0.5968], ["N", 0.0008, 0.3349, 0.5974], ["Ga", 0.166, 0.6661, 0.5538], ["Ga", 0.334, 0.9998, 0.5542], ["Ga", 0.1654, 0.1656, 0.5546], ["Ga", 0.3337, 0.4986, 0.5539], ["Ga", 0.5016, 0.8337, 0.5542], ["Ga", 0.5002, 0.3335, 0.554], ["Ga", 0.6658, 0.6669, 0.5548], ["Ga", 0.8337, 0.9997, 0.555], ["Ga", 0.6676, 0.167, 0.5545], ["Ga", 0.8336, 0.4989, 0.5544], ["Ga", 0.9992, 0.8334, 0.5543], ["Ga", 1.0, 0.3338, 0.5546], ["N", 0.0, 0.5, 0.5405], ["N", 0.1667, 0.8333, 0.5405], ["N", 0.0, 0.0, 0.5405], ["N", 0.1667, 0.3333, 0.5405], ["N", 0.3333, 0.6667, 0.5405], ["N", 0.3333, 0.1667, 0.5405], ["N", 0.5, 0.5, 0.5405], ["N", 0.6667, 0.8333, 0.5405], ["N", 0.5, 0.0, 0.5405], ["N", 0.6667, 0.3333, 0.5405], ["N", 0.8333, 0.6667, 0.5405], ["N", 0.8333, 0.1667, 0.5405], ["Ga", 0.0, 0.5, 0.4979], ["Ga", 0.1667, 0.8333, 0.4979], ["Ga", 0.0, 0.0, 0.4979], ["Ga", 0.1667, 0.3333, 0.4979], ["Ga", 0.3333, 0.6667, 0.4979], ["Ga", 0.3333, 0.1667, 0.4979], ["Ga", 0.5, 0.5, 0.4979], ["Ga", 0.6667, 0.8333, 0.4979], ["Ga", 0.5, 0.0, 0.4979], ["Ga", 0.6667, 0.3333, 0.4979], ["Ga", 0.8333, 0.6667, 0.4979], ["Ga", 0.8333, 0.1667, 0.4979], ["N", 0.1667, 0.6667, 0.4839], ["N", 0.3333, 1.0, 0.4839], ["N", 0.1667, 0.1667, 0.4839], ["N", 0.3333, 0.5, 0.4839], ["N", 0.5, 0.8333, 0.4839], ["N", 0.5, 0.3333, 0.4839], ["N", 0.6667, 0.6667, 0.4839], ["N", 0.8333, 1.0, 0.4839], ["N", 0.6667, 0.1667, 0.4839], ["N", 0.8333, 0.5, 0.4839], ["N", 0.0, 0.8333, 0.4839], ["N", 1.0, 0.3333, 0.4839], ["Ga", 0.1667, 0.6667, 0.4413], ["Ga", 0.3333, 1.0, 0.4413], ["Ga", 0.1667, 0.1667, 0.4413], ["Ga", 0.3333, 0.5, 0.4413], ["Ga", 0.5, 0.8333, 0.4413], ["Ga", 0.5, 0.3333, 0.4413], ["Ga", 0.6667, 0.6667, 0.4413], ["Ga", 0.8333, 1.0, 0.4413], ["Ga", 0.6667, 0.1667, 0.4413], ["Ga", 0.8333, 0.5, 0.4413], ["Ga", 0.0, 0.8333, 0.4413], ["Ga", 1.0, 0.3333, 0.4413], ["N", 0.0, 0.5, 0.4274], ["N", 0.1667, 0.8333, 0.4274], ["N", 0.0, 0.0, 0.4274], ["N", 0.1667, 0.3333, 0.4274], ["N", 0.3333, 0.6667, 0.4274], ["N", 0.3333, 0.1667, 0.4274], ["N", 0.5, 0.5, 0.4274], ["N", 0.6667, 0.8333, 0.4274], ["N", 0.5, 0.0, 0.4274], ["N", 0.6667, 0.3333, 0.4274], ["N", 0.8333, 0.6667, 0.4274], ["N", 0.8333, 0.1667, 0.4274], ["Ga", 0.0, 0.5, 0.3848], ["Ga", 0.1667, 0.8333, 0.3848], ["Ga", 0.0, 0.0, 0.3848], ["Ga", 0.1667, 0.3333, 0.3848], ["Ga", 0.3333, 0.6667, 0.3848], ["Ga", 0.3333, 0.1667, 0.3848], ["Ga", 0.5, 0.5, 0.3848], ["Ga", 0.6667, 0.8333, 0.3848], ["Ga", 0.5, 0.0, 0.3848], ["Ga", 0.6667, 0.3333, 0.3848], ["Ga", 0.8333, 0.6667, 0.3848], ["Ga", 0.8333, 0.1667, 0.3848], ["N", 0.1667, 0.6667, 0.3708], ["N", 0.3333, 1.0, 0.3708], ["N", 0.1667, 0.1667, 0.3708], ["N", 0.3333, 0.5, 0.3708], ["N", 0.5, 0.8333, 0.3708], ["N", 0.5, 0.3333, 0.3708], ["N", 0.6667, 0.6667, 0.3708], ["N", 0.8333, 1.0, 0.3708], ["N", 0.6667, 0.1667, 0.3708], ["N", 0.8333, 0.5, 0.3708], ["N", 0.0, 0.8333, 0.3708], ["N", 1.0, 0.3333, 0.3708], ["H", 0.3333, 1.0, 0.3486], ["H", 0.1667, 0.1667, 0.3486], ["H", 0.3333, 0.5, 0.3486], ["H", 0.5, 0.8333, 0.3486], ["H", 0.6667, 0.6667, 0.3486], ["H", 0.6667, 0.1667, 0.3486], ["H", 0.8333, 0.5, 0.3486], ["H", 0.0, 0.8333, 0.3486], ["H", 1.0, 0.3333, 0.3486], ["Ga", 0.9992, 0.4992, 0.0003], ["Ga", 0.166, 0.8332, 0.0016], ["Ga", 0.0016, 0.998, 0.0001], ["Ga", 0.1663, 0.3306, 0.0025], ["Ga", 0.3348, 0.6667, 0.0014], ["Ga", 0.3354, 0.168, 0.9989], ["Ga", 0.5042, 0.5019, 0.0001], ["Ga", 0.6658, 0.8307, 0.0001], ["Ga", 0.4986, 0.997, 0.9967], ["Ga", 0.6669, 0.3315, 0.0005], ["Ga", 0.8357, 0.6652, 0.0027], ["Ga", 0.8292, 0.1647, 0.9993], ["N", 0.1663, 0.665, 0.0142], ["N", 0.3357, 0.0013, 0.0136], ["N", 0.1674, 0.165, 0.0142], ["N", 0.3351, 0.4992, 0.0141], ["N", 0.5002, 0.8339, 0.0137], ["N", 0.5008, 0.3335, 0.014], ["N", 0.6692, 0.6669, 0.0147], ["N", 0.8337, 0.9994, 0.0127], ["N", 0.6621, 0.1624, 0.0138], ["N", 0.8337, 0.4967, 0.0146], ["N", 0.9998, 0.8337, 0.0155], ["N", 0.9975, 0.3307, 0.0138], ["Ga", 0.1665, 0.6665, 0.0567], ["Ga", 0.3349, 0.0009, 0.056], ["Ga", 0.1672, 0.1658, 0.0567], ["Ga", 0.3343, 0.5002, 0.0568], ["Ga", 0.5003, 0.8346, 0.0562], ["Ga", 0.4999, 0.3331, 0.0563], ["Ga", 0.6667, 0.6668, 0.0569], ["Ga", 0.8335, 0.0, 0.0559], ["Ga", 0.6653, 0.1654, 0.0561], ["Ga", 0.8332, 0.499, 0.057], ["Ga", 0.0003, 0.8339, 0.0573], ["Ga", 0.999, 0.3327, 0.0565], ["N", 0.0, 0.5, 0.0705], ["N", 0.1667, 0.8333, 0.0705], ["N", 0.0, 0.0, 0.0705], ["N", 0.1667, 0.3333, 0.0705], ["N", 0.3333, 0.6667, 0.0705], ["N", 0.3333, 0.1667, 0.0705], ["N", 0.5, 0.5, 0.0705], ["N", 0.6667, 0.8333, 0.0705], ["N", 0.5, 0.0, 0.0705], ["N", 0.6667, 0.3333, 0.0705], ["N", 0.8333, 0.6667, 0.0705], ["N", 0.8333, 0.1667, 0.0705], ["Ga", 0.0, 0.5, 0.1131], ["Ga", 0.1667, 0.8333, 0.1131], ["Ga", 0.0, 0.0, 0.1131], ["Ga", 0.1667, 0.3333, 0.1131], ["Ga", 0.3333, 0.6667, 0.1131], ["Ga", 0.3333, 0.1667, 0.1131], ["Ga", 0.5, 0.5, 0.1131], ["Ga", 0.6667, 0.8333, 0.1131], ["Ga", 0.5, 0.0, 0.1131], ["Ga", 0.6667, 0.3333, 0.1131], ["Ga", 0.8333, 0.6667, 0.1131], ["Ga", 0.8333, 0.1667, 0.1131], ["N", 0.1667, 0.6667, 0.1271], ["N", 0.3333, 1.0, 0.1271], ["N", 0.1667, 0.1667, 0.1271], ["N", 0.3333, 0.5, 0.1271], ["N", 0.5, 0.8333, 0.1271], ["N", 0.5, 0.3333, 0.1271], ["N", 0.6667, 0.6667, 0.1271], ["N", 0.8333, 1.0, 0.1271], ["N", 0.6667, 0.1667, 0.1271], ["N", 0.8333, 0.5, 0.1271], ["N", 0.0, 0.8333, 0.1271], ["N", 1.0, 0.3333, 0.1271], ["Ga", 0.1667, 0.6667, 0.1697], ["Ga", 0.3333, 1.0, 0.1697], ["Ga", 0.1667, 0.1667, 0.1697], ["Ga", 0.3333, 0.5, 0.1697], ["Ga", 0.5, 0.8333, 0.1697], ["Ga", 0.5, 0.3333, 0.1697], ["Ga", 0.6667, 0.6667, 0.1697], ["Ga", 0.8333, 1.0, 0.1697], ["Ga", 0.6667, 0.1667, 0.1697], ["Ga", 0.8333, 0.5, 0.1697], ["Ga", 0.0, 0.8333, 0.1697], ["Ga", 1.0, 0.3333, 0.1697], ["N", 0.0, 0.5, 0.1836], ["N", 0.1667, 0.8333, 0.1836], ["N", 0.0, 0.0, 0.1836], ["N", 0.1667, 0.3333, 0.1836], ["N", 0.3333, 0.6667, 0.1836], ["N", 0.3333, 0.1667, 0.1836], ["N", 0.5, 0.5, 0.1836], ["N", 0.6667, 0.8333, 0.1836], ["N", 0.5, 0.0, 0.1836], ["N", 0.6667, 0.3333, 0.1836], ["N", 0.8333, 0.6667, 0.1836], ["N", 0.8333, 0.1667, 0.1836], ["Ga", 0.0, 0.5, 0.2262], ["Ga", 0.1667, 0.8333, 0.2262], ["Ga", 0.0, 0.0, 0.2262], ["Ga", 0.1667, 0.3333, 0.2262], ["Ga", 0.3333, 0.6667, 0.2262], ["Ga", 0.3333, 0.1667, 0.2262], ["Ga", 0.5, 0.5, 0.2262], ["Ga", 0.6667, 0.8333, 0.2262], ["Ga", 0.5, 0.0, 0.2262], ["Ga", 0.6667, 0.3333, 0.2262], ["Ga", 0.8333, 0.6667, 0.2262], ["Ga", 0.8333, 0.1667, 0.2262], ["N", 0.1667, 0.6667, 0.2402], ["N", 0.3333, 1.0, 0.2402], ["N", 0.1667, 0.1667, 0.2402], ["N", 0.3333, 0.5, 0.2402], ["N", 0.5, 0.8333, 0.2402], ["N", 0.5, 0.3333, 0.2402], ["N", 0.6667, 0.6667, 0.2402], ["N", 0.8333, 1.0, 0.2402], ["N", 0.6667, 0.1667, 0.2402], ["N", 0.8333, 0.5, 0.2402], ["N", 0.0, 0.8333, 0.2402], ["N", 1.0, 0.3333, 0.2402], ["H", 0.3333, 1.0, 0.2624], ["H", 0.1667, 0.1667, 0.2624], ["H", 0.3333, 0.5, 0.2624], ["H", 0.5, 0.8333, 0.2624], ["H", 0.6667, 0.6667, 0.2624], ["H", 0.6667, 0.1667, 0.2624], ["H", 0.8333, 0.5, 0.2624], ["H", 0.0, 0.8333, 0.2624], ["H", 1.0, 0.3333, 0.2624], ["O", 0.5366, 0.2166, 0.9126], ["Ti", 0.6836, 0.1755, 0.9337], ["Ti", 0.6487, 0.4784, 0.6769], ["O", 0.9851, 0.7897, 0.7617], ["Ga", 0.1653, 0.1684, 0.9425], ["O", 0.1761, 0.9437, 0.9125], ["O", 0.1697, 0.1948, 0.6958], ["N", 0.986, 0.5809, 0.7345], ["N", 0.2798, 0.8672, 0.7455], ["O", 0.0312, 0.5255, 0.6521], ["O", 0.4053, 0.3772, 0.9107], ["O", 0.8559, 0.3103, 0.7467], ["O", 0.8311, 0.8054, 0.9208], ["Ga", 0.3437, 0.8502, 0.7077], ["Ga", 0.0958, 0.1308, 0.7894], ["O", 0.8401, 0.1282, 0.8609], ["Ti", 0.6548, 0.9881, 0.6766], ["O", 0.1369, 0.3112, 0.8564], ["Ti", 0.5018, 0.7063, 0.8677], ["Ti", 0.069, 0.5834, 0.8258], ["N", 0.1393, 0.1767, 0.9024], ["Ti", 0.5095, 0.3519, 0.9362], ["N", 0.3473, 0.1823, 0.8601], ["O", 0.0226, 0.9991, 0.9595], ["O", 0.6337, 0.3164, 0.6505], ["O", 0.4153, 0.5555, 0.7954], ["O", 0.6331, 0.7962, 0.9609], ["Ga", 0.4587, 0.8097, 0.9352], ["O", 0.5567, 0.4056, 0.7947], ["N", 0.7315, 0.4358, 0.7106], ["Ga", 0.5327, 0.2377, 0.8734], ["Ga", 0.0023, 0.1495, 0.8743], ["Ga", 0.2059, 0.2301, 0.7357], ["O", 0.5331, 0.5089, 0.9603], ["O", 0.6996, 0.8616, 0.6544], ["Ti", 0.4862, 0.1709, 0.6735], ["N", 0.3228, 0.1617, 0.6503], ["N", 0.9016, 0.525, 0.8118], ["N", 0.9405, 0.9656, 0.802], ["Ti", 0.1864, 0.0453, 0.8774], ["Ti", 0.5076, 0.5059, 0.767], ["O", 0.3227, 0.6472, 0.9604], ["Ga", 0.1785, 0.9959, 0.6672], ["N", 0.3366, 0.1768, 0.9568], ["O", 0.451, 0.8318, 0.8514], ["O", 0.0101, 0.4945, 0.9591], ["Ti", 0.5845, 0.8648, 0.7504], ["Ti", 0.4162, 0.2472, 0.8202], ["Ga", 0.5172, 0.6599, 0.7041], ["N", 0.4831, 0.9842, 0.9541], ["O", 0.6315, 0.144, 0.6961], ["O", 0.1979, 0.7337, 0.7998], ["O", 0.4744, 0.8292, 0.782], ["Ti", 0.3505, 0.0424, 0.7639], ["N", 0.6844, 0.6527, 0.6966], ["O", 0.5571, 0.0957, 0.8547], ["O", 0.2003, 0.6774, 0.6934], ["Ti", 0.8356, 0.4986, 0.9323], ["Ti", 0.1658, 0.4894, 0.9453], ["O", 0.1467, 0.8295, 0.6491], ["O", 0.8606, 0.1651, 0.6519], ["Ti", 0.647, 0.6831, 0.9327], ["O", 0.0044, 0.9804, 0.8616], ["O", 0.1801, 0.5055, 0.813], ["O", 0.7675, 0.8899, 0.755], ["O", 0.4925, 0.4712, 0.6512], ["Ti", 0.9964, 0.2032, 0.6796], ["O", 0.1608, 0.3281, 0.9611], ["Ga", 0.3845, 0.9507, 0.8387], ["Ti", 0.2725, 0.3872, 0.8868], ["Ti", 0.2139, 0.5342, 0.6722], ["Ga", 0.3279, 0.3278, 0.6707], ["O", 0.8088, 0.6315, 0.6494], ["O", 0.1901, 0.4708, 0.9085], ["O", 0.514, 0.1779, 0.7492], ["O", 0.3802, 0.0589, 0.8062], ["O", 0.5074, 0.6641, 0.7451], ["O", 0.816, 0.3462, 0.9146], ["Ti", 0.1106, 0.7226, 0.761], ["Ti", 0.3155, 0.6478, 0.7862], ["O", 0.3032, 0.7796, 0.911], ["Ti", 0.8251, 0.6151, 0.7264], ["O", 0.8686, 0.6676, 0.963], ["O", 0.3334, 0.649, 0.6469], ["O", 0.7115, 0.6103, 0.7581], ["O", 0.1981, 0.5748, 0.7557], ["Ga", 0.3184, 0.9967, 0.9445], ["O", 0.3809, 0.3776, 0.7445], ["N", 0.0489, 0.2117, 0.7568], ["O", 0.9607, 0.7548, 0.6958], ["O", 0.994, 0.9691, 0.6554], ["O", 0.5384, 0.0057, 0.6504], ["O", 0.9882, 0.6703, 0.915], ["O", 0.6887, 0.5169, 0.9193], ["O", 0.7924, 0.1598, 0.96], ["Ga", 0.8515, 0.875, 0.8368], ["O", 0.6022, 0.3738, 0.8453], ["O", 0.1598, 0.8482, 0.9622], ["O", 0.0964, 0.6183, 0.8653], ["N", 0.3971, 0.5197, 0.8584], ["O", 0.6811, 0.0611, 0.7473], ["O", 0.6551, 0.0353, 0.9058], ["O", 0.7695, 0.6987, 0.8162], ["Ga", 0.2765, 0.4187, 0.8259], ["O", 0.343, 0.506, 0.6933], ["Ti", 0.6608, 0.0099, 0.8678], ["Ga", 0.726, 0.5004, 0.8173], ["Ga", 0.8302, 0.7913, 0.6713], ["Ti", 0.1587, 0.7574, 0.8914], ["O", 0.0437, 0.3688, 0.6989], ["Ga", 0.8652, 0.0929, 0.7441], ["Ti", 0.6806, 0.2448, 0.7299], ["O", 0.2241, 0.898, 0.8603], ["O", 0.2173, 0.0905, 0.7585], ["O", 0.6753, 0.3384, 0.9597], ["O", 0.4766, 0.309, 0.6932], ["O", 0.8543, 0.0685, 0.7023], ["O", 0.3287, 0.9978, 0.6906], ["Ga", 0.0447, 0.6754, 0.6735], ["Ti", 0.9835, 0.8182, 0.9388], ["N", 0.5227, 0.8486, 0.7048], ["Ti", 0.0292, 0.4423, 0.7361], ["Ti", 0.8447, 0.8022, 0.7797], ["O", 0.6927, 0.8477, 0.8567], ["N", 0.2637, 0.2573, 0.8086], ["O", 0.167, 0.3407, 0.6513], ["N", 0.5269, 0.7163, 0.9087]]}, "structure_after_r2scan": {"lattice_angstrom": [[9.567, 5.524, 0.0], [-9.567, 5.524, 0.0], [0.0, 0.0, 45.922]], "sites_fractional": [["Ga", 0.0017, 0.5034, 0.612], ["Ga", 0.1655, 0.8315, 0.609], ["Ga", 0.9967, 0.9954, 0.6126], ["Ga", 0.1654, 0.3342, 0.6103], ["Ga", 0.3341, 0.6663, 0.6079], ["Ga", 0.3322, 0.1676, 0.6098], ["Ga", 0.4978, 0.4973, 0.6114], ["Ga", 0.6681, 0.8363, 0.6132], ["Ga", 0.5033, 0.9997, 0.6106], ["Ga", 0.6632, 0.3313, 0.6108], ["Ga", 0.8289, 0.6606, 0.6098], ["Ga", 0.8371, 0.1692, 0.6114], ["N", 0.1665, 0.6668, 0.5959], ["N", 0.3355, 0.9992, 0.597], ["N", 0.1603, 0.1636, 0.5973], ["N", 0.3331, 0.4972, 0.5961], ["N", 0.5039, 0.8344, 0.5971], ["N", 0.4993, 0.3331, 0.5959], ["N", 0.6635, 0.6679, 0.5979], ["N", 0.8342, 0.0002, 0.5979], ["N", 0.6698, 0.1677, 0.5973], ["N", 0.8326, 0.496, 0.5971], ["N", 0.996, 0.8308, 0.5968], ["N", 0.0004, 0.3369, 0.5973], ["Ga", 0.166, 0.6663, 0.5539], ["Ga", 0.3341, 0.0001, 0.5544], ["Ga", 0.1651, 0.1659, 0.5547], ["Ga", 0.3336, 0.4989, 0.5541], ["Ga", 0.5016, 0.8341, 0.5545], ["Ga", 0.5001, 0.3337, 0.5541], ["Ga", 0.6656, 0.6671, 0.555], ["Ga", 0.8337, 0.9998, 0.5551], ["Ga", 0.6675, 0.1673, 0.5547], ["Ga", 0.8334, 0.4991, 0.5546], ["Ga", 0.9991, 0.8335, 0.5544], ["Ga", 1.0, 0.3341, 0.5547], ["N", 0.0, 0.5, 0.5405], ["N", 0.1667, 0.8333, 0.5405], ["N", 0.0, 0.0, 0.5405], ["N", 0.1667, 0.3333, 0.5405], ["N", 0.3333, 0.6667, 0.5405], ["N", 0.3333, 0.1667, 0.5405], ["N", 0.5, 0.5, 0.5405], ["N", 0.6667, 0.8333, 0.5405], ["N", 0.5, 0.0, 0.5405], ["N", 0.6667, 0.3333, 0.5405], ["N", 0.8333, 0.6667, 0.5405], ["N", 0.8333, 0.1667, 0.5405], ["Ga", 0.0, 0.5, 0.4979], ["Ga", 0.1667, 0.8333, 0.4979], ["Ga", 0.0, 0.0, 0.4979], ["Ga", 0.1667, 0.3333, 0.4979], ["Ga", 0.3333, 0.6667, 0.4979], ["Ga", 0.3333, 0.1667, 0.4979], ["Ga", 0.5, 0.5, 0.4979], ["Ga", 0.6667, 0.8333, 0.4979], ["Ga", 0.5, 0.0, 0.4979], ["Ga", 0.6667, 0.3333, 0.4979], ["Ga", 0.8333, 0.6667, 0.4979], ["Ga", 0.8333, 0.1667, 0.4979], ["N", 0.1667, 0.6667, 0.4839], ["N", 0.3333, 1.0, 0.4839], ["N", 0.1667, 0.1667, 0.4839], ["N", 0.3333, 0.5, 0.4839], ["N", 0.5, 0.8333, 0.4839], ["N", 0.5, 0.3333, 0.4839], ["N", 0.6667, 0.6667, 0.4839], ["N", 0.8333, 1.0, 0.4839], ["N", 0.6667, 0.1667, 0.4839], ["N", 0.8333, 0.5, 0.4839], ["N", 0.0, 0.8333, 0.4839], ["N", 1.0, 0.3333, 0.4839], ["Ga", 0.1667, 0.6667, 0.4413], ["Ga", 0.3333, 1.0, 0.4413], ["Ga", 0.1667, 0.1667, 0.4413], ["Ga", 0.3333, 0.5, 0.4413], ["Ga", 0.5, 0.8333, 0.4413], ["Ga", 0.5, 0.3333, 0.4413], ["Ga", 0.6667, 0.6667, 0.4413], ["Ga", 0.8333, 1.0, 0.4413], ["Ga", 0.6667, 0.1667, 0.4413], ["Ga", 0.8333, 0.5, 0.4413], ["Ga", 0.0, 0.8333, 0.4413], ["Ga", 1.0, 0.3333, 0.4413], ["N", 0.0, 0.5, 0.4274], ["N", 0.1667, 0.8333, 0.4274], ["N", 0.0, 0.0, 0.4274], ["N", 0.1667, 0.3333, 0.4274], ["N", 0.3333, 0.6667, 0.4274], ["N", 0.3333, 0.1667, 0.4274], ["N", 0.5, 0.5, 0.4274], ["N", 0.6667, 0.8333, 0.4274], ["N", 0.5, 0.0, 0.4274], ["N", 0.6667, 0.3333, 0.4274], ["N", 0.8333, 0.6667, 0.4274], ["N", 0.8333, 0.1667, 0.4274], ["Ga", 0.0, 0.5, 0.3848], ["Ga", 0.1667, 0.8333, 0.3848], ["Ga", 0.0, 0.0, 0.3848], ["Ga", 0.1667, 0.3333, 0.3848], ["Ga", 0.3333, 0.6667, 0.3848], ["Ga", 0.3333, 0.1667, 0.3848], ["Ga", 0.5, 0.5, 0.3848], ["Ga", 0.6667, 0.8333, 0.3848], ["Ga", 0.5, 0.0, 0.3848], ["Ga", 0.6667, 0.3333, 0.3848], ["Ga", 0.8333, 0.6667, 0.3848], ["Ga", 0.8333, 0.1667, 0.3848], ["N", 0.1667, 0.6667, 0.3708], ["N", 0.3333, 1.0, 0.3708], ["N", 0.1667, 0.1667, 0.3708], ["N", 0.3333, 0.5, 0.3708], ["N", 0.5, 0.8333, 0.3708], ["N", 0.5, 0.3333, 0.3708], ["N", 0.6667, 0.6667, 0.3708], ["N", 0.8333, 1.0, 0.3708], ["N", 0.6667, 0.1667, 0.3708], ["N", 0.8333, 0.5, 0.3708], ["N", 0.0, 0.8333, 0.3708], ["N", 1.0, 0.3333, 0.3708], ["H", 0.3333, 1.0, 0.3486], ["H", 0.1667, 0.1667, 0.3486], ["H", 0.3333, 0.5, 0.3486], ["H", 0.5, 0.8333, 0.3486], ["H", 0.6667, 0.6667, 0.3486], ["H", 0.6667, 0.1667, 0.3486], ["H", 0.8333, 0.5, 0.3486], ["H", 0.0, 0.8333, 0.3486], ["H", 1.0, 0.3333, 0.3486], ["Ga", 0.9993, 0.5012, 0.0003], ["Ga", 0.166, 0.8352, 0.0013], ["Ga", 0.0018, 0.0004, 0.9999], ["Ga", 0.1662, 0.3327, 0.0024], ["Ga", 0.3353, 0.6688, 0.0013], ["Ga", 0.3355, 0.1705, 0.9987], ["Ga", 0.5048, 0.5039, 0.0001], ["Ga", 0.668, 0.8324, 0.0008], ["Ga", 0.4985, 0.9984, 0.9962], ["Ga", 0.6669, 0.3332, 0.0003], ["Ga", 0.836, 0.6676, 0.0023], ["Ga", 0.8291, 0.1667, 0.9989], ["N", 0.1668, 0.6672, 0.0141], ["N", 0.3361, 0.0033, 0.0134], ["N", 0.1677, 0.1672, 0.0141], ["N", 0.3355, 0.5012, 0.014], ["N", 0.5012, 0.8356, 0.0135], ["N", 0.5012, 0.3354, 0.0139], ["N", 0.6696, 0.6676, 0.0151], ["N", 0.835, 0.0025, 0.0129], ["N", 0.6622, 0.1641, 0.0135], ["N", 0.8339, 0.4989, 0.0144], ["N", 0.0002, 0.8358, 0.0153], ["N", 0.9977, 0.3328, 0.0138], ["Ga", 0.1665, 0.6668, 0.0566], ["Ga", 0.3349, 0.0012, 0.0558], ["Ga", 0.1672, 0.1662, 0.0566], ["Ga", 0.3343, 0.5004, 0.0567], ["Ga", 0.5002, 0.8349, 0.0561], ["Ga", 0.5, 0.3333, 0.0562], ["Ga", 0.6669, 0.6667, 0.057], ["Ga", 0.8339, 0.0007, 0.056], ["Ga", 0.6652, 0.1656, 0.0559], ["Ga", 0.8332, 0.4994, 0.0568], ["Ga", 0.0002, 0.8341, 0.0571], ["Ga", 0.9988, 0.3329, 0.0564], ["N", 0.0, 0.5, 0.0705], ["N", 0.1667, 0.8333, 0.0705], ["N", 0.0, 0.0, 0.0705], ["N", 0.1667, 0.3333, 0.0705], ["N", 0.3333, 0.6667, 0.0705], ["N", 0.3333, 0.1667, 0.0705], ["N", 0.5, 0.5, 0.0705], ["N", 0.6667, 0.8333, 0.0705], ["N", 0.5, 0.0, 0.0705], ["N", 0.6667, 0.3333, 0.0705], ["N", 0.8333, 0.6667, 0.0705], ["N", 0.8333, 0.1667, 0.0705], ["Ga", 0.0, 0.5, 0.1131], ["Ga", 0.1667, 0.8333, 0.1131], ["Ga", 0.0, 0.0, 0.1131], ["Ga", 0.1667, 0.3333, 0.1131], ["Ga", 0.3333, 0.6667, 0.1131], ["Ga", 0.3333, 0.1667, 0.1131], ["Ga", 0.5, 0.5, 0.1131], ["Ga", 0.6667, 0.8333, 0.1131], ["Ga", 0.5, 0.0, 0.1131], ["Ga", 0.6667, 0.3333, 0.1131], ["Ga", 0.8333, 0.6667, 0.1131], ["Ga", 0.8333, 0.1667, 0.1131], ["N", 0.1667, 0.6667, 0.1271], ["N", 0.3333, 1.0, 0.1271], ["N", 0.1667, 0.1667, 0.1271], ["N", 0.3333, 0.5, 0.1271], ["N", 0.5, 0.8333, 0.1271], ["N", 0.5, 0.3333, 0.1271], ["N", 0.6667, 0.6667, 0.1271], ["N", 0.8333, 1.0, 0.1271], ["N", 0.6667, 0.1667, 0.1271], ["N", 0.8333, 0.5, 0.1271], ["N", 0.0, 0.8333, 0.1271], ["N", 1.0, 0.3333, 0.1271], ["Ga", 0.1667, 0.6667, 0.1697], ["Ga", 0.3333, 1.0, 0.1697], ["Ga", 0.1667, 0.1667, 0.1697], ["Ga", 0.3333, 0.5, 0.1697], ["Ga", 0.5, 0.8333, 0.1697], ["Ga", 0.5, 0.3333, 0.1697], ["Ga", 0.6667, 0.6667, 0.1697], ["Ga", 0.8333, 1.0, 0.1697], ["Ga", 0.6667, 0.1667, 0.1697], ["Ga", 0.8333, 0.5, 0.1697], ["Ga", 0.0, 0.8333, 0.1697], ["Ga", 1.0, 0.3333, 0.1697], ["N", 0.0, 0.5, 0.1836], ["N", 0.1667, 0.8333, 0.1836], ["N", 0.0, 0.0, 0.1836], ["N", 0.1667, 0.3333, 0.1836], ["N", 0.3333, 0.6667, 0.1836], ["N", 0.3333, 0.1667, 0.1836], ["N", 0.5, 0.5, 0.1836], ["N", 0.6667, 0.8333, 0.1836], ["N", 0.5, 0.0, 0.1836], ["N", 0.6667, 0.3333, 0.1836], ["N", 0.8333, 0.6667, 0.1836], ["N", 0.8333, 0.1667, 0.1836], ["Ga", 0.0, 0.5, 0.2262], ["Ga", 0.1667, 0.8333, 0.2262], ["Ga", 0.0, 0.0, 0.2262], ["Ga", 0.1667, 0.3333, 0.2262], ["Ga", 0.3333, 0.6667, 0.2262], ["Ga", 0.3333, 0.1667, 0.2262], ["Ga", 0.5, 0.5, 0.2262], ["Ga", 0.6667, 0.8333, 0.2262], ["Ga", 0.5, 0.0, 0.2262], ["Ga", 0.6667, 0.3333, 0.2262], ["Ga", 0.8333, 0.6667, 0.2262], ["Ga", 0.8333, 0.1667, 0.2262], ["N", 0.1667, 0.6667, 0.2402], ["N", 0.3333, 1.0, 0.2402], ["N", 0.1667, 0.1667, 0.2402], ["N", 0.3333, 0.5, 0.2402], ["N", 0.5, 0.8333, 0.2402], ["N", 0.5, 0.3333, 0.2402], ["N", 0.6667, 0.6667, 0.2402], ["N", 0.8333, 1.0, 0.2402], ["N", 0.6667, 0.1667, 0.2402], ["N", 0.8333, 0.5, 0.2402], ["N", 0.0, 0.8333, 0.2402], ["N", 1.0, 0.3333, 0.2402], ["H", 0.3333, 1.0, 0.2624], ["H", 0.1667, 0.1667, 0.2624], ["H", 0.3333, 0.5, 0.2624], ["H", 0.5, 0.8333, 0.2624], ["H", 0.6667, 0.6667, 0.2624], ["H", 0.6667, 0.1667, 0.2624], ["H", 0.8333, 0.5, 0.2624], ["H", 0.0, 0.8333, 0.2624], ["H", 1.0, 0.3333, 0.2624], ["O", 0.5387, 0.2242, 0.9126], ["Ti", 0.6848, 0.1824, 0.9336], ["Ti", 0.6452, 0.4828, 0.6774], ["O", 0.9767, 0.7947, 0.7599], ["Ga", 0.1655, 0.1738, 0.9423], ["O", 0.1738, 0.9498, 0.9123], ["O", 0.1643, 0.2016, 0.696], ["N", 0.978, 0.5828, 0.7351], ["N", 0.2758, 0.8755, 0.7453], ["O", 0.0294, 0.5295, 0.652], ["O", 0.4083, 0.3849, 0.9103], ["O", 0.8523, 0.3073, 0.7447], ["O", 0.8341, 0.8105, 0.9195], ["Ga", 0.3418, 0.8554, 0.7081], ["Ga", 0.0922, 0.1395, 0.7896], ["O", 0.8418, 0.1375, 0.8591], ["Ti", 0.654, 0.9935, 0.677], ["O", 0.138, 0.3201, 0.8568], ["Ti", 0.5011, 0.7184, 0.8688], ["Ti", 0.0605, 0.591, 0.8249], ["N", 0.1392, 0.1863, 0.9025], ["Ti", 0.5117, 0.3589, 0.936], ["N", 0.3473, 0.1911, 0.8605], ["O", 0.0229, 0.0042, 0.9594], ["O", 0.6307, 0.3204, 0.6506], ["O", 0.4066, 0.5602, 0.7952], ["O", 0.6501, 0.8016, 0.9617], ["Ga", 0.4513, 0.8141, 0.9342], ["O", 0.5514, 0.4148, 0.7947], ["N", 0.7274, 0.442, 0.7105], ["Ga", 0.534, 0.2511, 0.8736], ["Ga", 0.0016, 0.1593, 0.8745], ["Ga", 0.2004, 0.2363, 0.736], ["O", 0.5324, 0.5124, 0.9604], ["O", 0.6978, 0.8682, 0.6545], ["Ti", 0.484, 0.1751, 0.6737], ["N", 0.3177, 0.1637, 0.6502], ["N", 0.8939, 0.5293, 0.8101], ["N", 0.9407, 0.9712, 0.802], ["Ti", 0.1853, 0.0552, 0.8773], ["Ti", 0.5005, 0.5124, 0.7671], ["O", 0.3224, 0.652, 0.9603], ["Ga", 0.1759, 0.9967, 0.667], ["N", 0.3364, 0.1818, 0.9566], ["O", 0.4541, 0.8479, 0.8528], ["O", 0.0084, 0.4997, 0.9592], ["Ti", 0.5804, 0.8723, 0.7513], ["Ti", 0.4126, 0.2574, 0.8202], ["Ga", 0.5157, 0.6681, 0.7045], ["N", 0.4822, 0.9878, 0.9535], ["O", 0.6268, 0.1501, 0.6962], ["O", 0.1877, 0.7393, 0.7989], ["O", 0.4684, 0.8343, 0.7828], ["Ti", 0.3479, 0.0511, 0.7644], ["N", 0.6824, 0.659, 0.6968], ["O", 0.5599, 0.111, 0.8547], ["O", 0.198, 0.6821, 0.6938], ["Ti", 0.8388, 0.5058, 0.9323], ["Ti", 0.1645, 0.4935, 0.9457], ["O", 0.1453, 0.8314, 0.6489], ["O", 0.8617, 0.1712, 0.6516], ["Ti", 0.6514, 0.6903, 0.9333], ["O", 0.0032, 0.9906, 0.8615], ["O", 0.1732, 0.5129, 0.8128], ["O", 0.7634, 0.9011, 0.7559], ["O", 0.4877, 0.4733, 0.6513], ["Ti", 0.9937, 0.2108, 0.6802], ["O", 0.1604, 0.3327, 0.9611], ["Ga", 0.3871, 0.9665, 0.8397], ["Ti", 0.274, 0.3966, 0.8874], ["Ti", 0.214, 0.5401, 0.6726], ["Ga", 0.3231, 0.3281, 0.6705], ["O", 0.8063, 0.6349, 0.6494], ["O", 0.189, 0.4781, 0.9089], ["O", 0.5079, 0.1882, 0.7488], ["O", 0.3797, 0.0698, 0.8065], ["O", 0.5036, 0.672, 0.7453], ["O", 0.8178, 0.353, 0.9146], ["Ti", 0.105, 0.7301, 0.7606], ["Ti", 0.3089, 0.6544, 0.7862], ["O", 0.2977, 0.7808, 0.91], ["Ti", 0.8207, 0.6237, 0.7271], ["O", 0.8665, 0.6735, 0.9626], ["O", 0.3331, 0.6553, 0.6471], ["O", 0.7063, 0.6173, 0.758], ["O", 0.1954, 0.5827, 0.755], ["Ga", 0.3174, 0.002, 0.9443], ["O", 0.3753, 0.3841, 0.7443], ["N", 0.0443, 0.2189, 0.757], ["O", 0.9597, 0.7594, 0.6956], ["O", 0.9915, 0.9694, 0.6551], ["O", 0.5384, 0.0128, 0.6506], ["O", 0.9878, 0.6765, 0.915], ["O", 0.6893, 0.5215, 0.9195], ["O", 0.7946, 0.166, 0.9597], ["Ga", 0.8497, 0.8842, 0.8371], ["O", 0.5987, 0.3863, 0.8455], ["O", 0.1598, 0.8524, 0.9621], ["O", 0.0866, 0.6255, 0.8643], ["N", 0.3941, 0.5331, 0.8584], ["O", 0.6688, 0.0665, 0.7479], ["O", 0.659, 0.0471, 0.905], ["O", 0.7661, 0.7071, 0.8162], ["Ga", 0.2716, 0.4281, 0.8265], ["O", 0.342, 0.5143, 0.6936], ["Ti", 0.6628, 0.0229, 0.8671], ["Ga", 0.7209, 0.5099, 0.8171], ["Ga", 0.8294, 0.7939, 0.6715], ["Ti", 0.1547, 0.7641, 0.8906], ["O", 0.0431, 0.3779, 0.6986], ["Ga", 0.8578, 0.108, 0.7448], ["Ti", 0.6749, 0.2513, 0.7299], ["O", 0.223, 0.9076, 0.8602], ["O", 0.2141, 0.0974, 0.759], ["O", 0.6741, 0.3415, 0.9598], ["O", 0.4733, 0.3134, 0.693], ["O", 0.8477, 0.0787, 0.7027], ["O", 0.3273, 0.0018, 0.6902], ["Ga", 0.0428, 0.6785, 0.6736], ["Ti", 0.984, 0.8257, 0.9384], ["N", 0.5212, 0.8548, 0.7049], ["Ti", 0.0275, 0.4493, 0.736], ["Ti", 0.8411, 0.8105, 0.7798], ["O", 0.6906, 0.8566, 0.8569], ["N", 0.2605, 0.2663, 0.8088], ["O", 0.1662, 0.3464, 0.6513], ["N", 0.5267, 0.7237, 0.9098]]}, "definitions": "The barrier for holes is the channel's valence edge less the insulator's, and that for electrons is the insulator's conduction edge less the channel's. By our own rule, the glass's valence edge passes over one filled level for every 20 anions, which in oxides usually puts it 0.2 to 0.7 eV under the highest, and with nitrogen can put it further. Its conduction edge passes over up to as many empty levels that are spread over fewer than ten atoms.", "run_times": ["r²SCAN and HSE06 on the channel's crystal (4 atoms): 11 s on 16 vCPUs (Intel Xeon).", "melt, quench and vibrations of the glass with PET-MAD, 6 runs (113 atoms): 3,117 to 3,287 s each on 4 vCPUs (AMD EPYC).", "r²SCAN relaxation of the glass in the DFT code, 6 runs (113 atoms): 217 to 838 s each on 16 vCPUs (AMD EPYC, Intel Xeon).", "levels of the glass in the DFT code, once with HSE06 and twice with dielectric-dependent PBE0, 6 runs (113 atoms): 338 to 875 s each on 16 vCPUs (AMD EPYC, Intel Xeon).", "melt and quench of the insulator on the channel with PET-MAD, 10 runs (295 atoms): 1,272 to 5,015 s each on 16 vCPUs (AMD EPYC).", "r²SCAN relaxation of the stack in the DFT code, 10 runs (385 atoms): 365 to 771 s each on 16 vCPUs (AMD EPYC, Intel Xeon)."]}